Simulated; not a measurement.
{"formula": "GdVO4", "space_group": "I4_1/a", "property": "magnetocrystalline anisotropy and orbital moments", "method": {"name": "r²SCAN with spin–orbit coupling, in the projected form, by second variation, and then self-consistently", "program": "dft", "known_error": "On insulators of Gd and Eu in our tests, the results that passed our checks missed the measured anisotropy by up to 0.4 meV for each such atom. r²SCAN has no unique form for spins that can tilt. On 60 random magnets with small cells, in the DFT code but with older PAW data and coarser k-meshes, the spin–orbit part in its multicollinear form, which we trust less, differed from the projected form's by a median of 21%, and had the other sign for 6."}, "notes": ["In the calculated order, spins are opposed in all of the Gd–Gd pairs at 3.81 Å and in none at 5.07 Å. The real crystal's pattern can be another.", "A half-filled f shell has next to no orbital moment, so its own anisotropy is small. In our tests on gadolinium and on compounds of it and of europium, the results that passed our checks missed the measured anisotropy by up to 0.4 meV for each such atom in insulators, in r²SCAN, and by up to 1.8 in metals, in PBEsol.", "The anisotropy is for 0 K, and includes the dipolar energy. We haven't tested the orbital moments against measurements.", "The remaining notes are on the crystal's structure and ground state.", "In a wide-gap oxide of Ti, V, Nb, Ta, Mo or W, the gap in r²SCAN is typically 0 to 15% below the measured edge of absorption, by our tests.", "r²SCAN can choose the wrong magnetic order, or give one to a crystal that really has none."], "caution": "Some of these results are doubtful; see the notes after them.", "structure": {"origin_choice": 2, "cell": {"a": 5.071, "c": 11.372}, "sites": [["Gd", "4a", 0, 0.25, 0.125], ["V", "4b", 0, 0.25, 0.625], ["O", "16f", 0.1408, 0.0016, 0.2952]], "relaxed_in": "r²SCAN", "starting_structure": "a guess, made by putting other elements into a known structure and scaling its cell"}, "values": {"anisotropy_constant_MJ_per_m3": -0.036, "anisotropy_energy_meV_per_magnetic_atom": -0.016, "easy_plane_at_right_angles_to": "c", "direction_is_clear_of_the_known_error": false, "orbital_moments_μB": {"spins along c": {"Gd": 0.014}, "spins along a": {"Gd": 0.013}}}, "ground_state": {"method": "r²SCAN", "program": "dft", "energy_above_hull_meV_per_atom": 22, "magnetic_order": "antiferromagnetic"}, "notes_on_the_results": {"notes": ["Spin–orbit coupling is added to the collinear state by second variation, and then self-consistently. In r²SCAN the spin moments within atomic spheres are Gd ±6.89 μB. Without spin–orbit coupling, and on a rough k-mesh, the gap is about 3.3 eV. With the coupling, the narrowest in the self-consistent runs is 3.25 eV.", "The spins come out lying in the plane at right angles to c. Along c they cost 0.0163 meV per magnetic atom more, so K = −0.0358 MJ/m³, to within about 0.0011 from the k-points and their smearing. K is less than semilocal functionals can miss by for half-filled f shells, so which direction is easier isn't settled.", "In meV per magnetic atom, the energy along a less that along c is made of +0.087 from spin–orbit coupling in second variation, −0.001 from making it self-consistent and −0.102 from the dipolar fields between the atoms (without a sample's shape). Half the change in each element's spin–orbit energy is Gd +0.093, V +0.002, O −0.001. That splits what two elements cause together equally between them, and would add up to the first part if second order were exact.", "Orbital moments are means over a site's atoms, projected on orthogonalised (Löwdin) atomic orbitals, in second variation, and positive where parallel to the atom's spin.", "The dipolar part is summed over the spin density of the run without spin–orbit coupling. It leaves out each atom's field on itself, taking an atom to be all the points that lie nearest to it. With touching spheres as the atoms, it would be −0.103 meV per magnetic atom, in place of −0.102.", "In its projected form, r²SCAN sees the spin density only along the direction that is being tested, so a tilt of the spins away from that direction has no exchange field.", "The finest k-mesh has 600 points, with a smearing of 0.05 eV. The directions are compared by their free energies at that smearing. The PAW data and the cutoff, of 594 eV, are the defaults of the DFT code.", "The remaining notes are on the crystal's structure and ground state.", "The crystal's relaxation began in space group C2/c with 12 atoms in the primitive cell, and ended within 0.03 Å of the higher symmetry of space group I4_1/a.", "The crystal lies 22 meV per atom above another structure of this formula, a measured one (COD 1527824) in space group I4_1/amd."]}, "run_times": {"this_property": ["r²SCAN single point (12 atoms, 75 k-points, spin-polarised): 12 s on 8 vCPUs (Intel Xeon).", "NumPy and SciPy, dipolar sum over the spin density: 6 s on 8 vCPUs (Intel Xeon).", "r²SCAN single point with force-theorem magnetic anisotropy, continued from the converged state (12 atoms, 75 k-points, 600-point k-mesh for the non-self-consistent bands, spin-polarised): 89 s on 8 vCPUs (Intel Xeon).", "r²SCAN+SOC single point, 2 runs (12 atoms, 600 k-points, non-collinear): 2.9 to 6.3 min each on 8 vCPUs (Intel Xeon).", "Together these used 88 vCPU-minutes."]}}